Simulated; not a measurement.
{"formula": "Cs2MoBr4Cl2", "space_group": "C2/m", "property": "magnetic ordering temperature, exchange couplings and magnons", "method": {"name": "r²SCAN+U+rVV10 (U = 2.7 eV on Mo) fit to collinear orders' energies, with a classical Monte Carlo", "program": "The DFT code and UppASD 6.0.2", "known_error": "On oxides and fluorides with a U it was mostly too low, and came within a quarter of the measured ordering temperature for 7 of 9 in our first test but only 1 of 11 in a second, where it gave 0.1 to 2 times the measured one, and it was far too high for a ferromagnetic iodide."}, "notes": ["These values belong to the calculated collinear order, which may well not be the real one, and another order would have others.", "The couplings are from the energies of collinear orders, with the relaxed crystal held. 12 runs were made, in cells of up to 36 atoms. The k-meshes have 18 to 36 points.", "The Curie–Weiss temperature is much rougher than an ordering temperature, and can have the wrong sign where couplings compete.", "A coupling's neighbours are the number of such pairs that an atom of its first site has, on average.", "With the same couplings, quantum spins S would have mean-field and Curie–Weiss temperatures (S + 1)/S times as large as these classical ones.", "With a U the couplings and magnons may still be too strong. Classical spins order too low, which can hide that in the temperature.", "The remaining notes are on the crystal's structure and ground state.", "r²SCAN+U+rVV10 can choose the wrong magnetic order, or give one to a crystal that really has none."], "caution": "Some of these results are doubtful; see the notes after them.", "structure": {"cell": {"a": 12.675, "b": 7.463, "c": 6.116, "beta": 89.28}, "sites": [["Cs", "4i", 0.3335, 0, 0.2588], ["Mo", "2a", 0, 0, 0], ["Br", "8j", 0.0846, 0.2447, 0.2359], ["Cl", "4i", 0.1532, 0, 0.7709]], "relaxed_in": "r²SCAN+U+rVV10 (U = 2.7 eV on Mo)", "starting_structure": "a calculated one from the Alexandria database"}, "values": {"neel_temperature_K": null, "mean_field_temperature_K": null, "curie_weiss_temperature_K": 5.0, "model_keeps_the_order": null, "magnon_bandwidth_meV": null, "mean_spins_with_what_they_induce_μB": {"Mo": 2.0}, "chief_couplings": [{"pair": "Mo–Mo", "distance_Å": 6.12, "neighbours": 2, "spins": "parallel", "J_meV": 0.94}, {"pair": "Mo–Mo", "distance_Å": 7.35, "neighbours": 4, "spins": "half opposed", "J_meV": 0.24}, {"pair": "Mo–Mo", "distance_Å": 7.46, "neighbours": 2, "spins": "opposed", "J_meV": -0.78}]}, "ground_state": {"method": "r²SCAN+U+rVV10", "program": "dft", "energy_above_hull_meV_per_atom": 25, "magnetic_order": "antiferromagnetic"}, "notes_on_the_results": {"notes": ["They are fitted to E = −Σ J e·e over pairs of unit vectors, so a positive J favours parallel spins. There are 3 couplings, out to 7.5 Å, which take in those of longer bonds. The fit misses the energies by 0.09 meV per spin, where those energies span 3.9 meV per spin. So large a misfit could hide weak couplings that matter, so the results are rough.", "All of one atom's couplings add up to: Mo +3.43 meV. In such a sum each counts as positive where it favours this order. In the model, parallel spins lie 1.1 meV per spin above this order, with the structure held.", "Cooled in UppASD, the model ends in a spiral or canted state, 0.04 meV per spin below this order. That gain is 2.2% of the cooled state's energy. In that state the Mo–Mo pairs at 7.35 Å that are opposed in this order have a mean cosine of +0.20, and the Mo–Mo pairs at 7.35 Å that are parallel in this order have a mean cosine of +0.12. The gain is under twice what the fit misses its own energies by, so it doesn't show which state is really lower.", "In a classical Monte Carlo (UppASD) the cooled state orders at 7.0 K, against 14 K in mean field. Since that state isn't the collinear order that was calculated, neither of its temperatures is given as a value.", "The remaining notes are on the crystal's structure and ground state.", "The gap in r²SCAN+U+rVV10 may be too narrow, but a U on Mo or W can also open a gap in a crystal that is really a metal."]}, "run_times": {"this_property": ["r²SCAN+U+rVV10 single point, 12 runs (spin-polarised): from 11 s (18 atoms, 32 k-points) to 60 s (36 atoms, 18 k-points) on 16 vCPUs (Intel Xeon), summing to 5.8 min.", "UppASD, classical Heisenberg Monte Carlo temperature scan with the model's ground state (2 spins and 8 couplings per cell, supercells of some thousands of spins): 44 s on 16 vCPUs (AMD EPYC).", "Together these used 1.7 vCPU-hours."]}}